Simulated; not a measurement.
{"formula": "Ti6Ga2C", "space_group": "P4/mmm", "property": "Bader charges", "method": {"name": "r²SCAN, with Bader's analysis of the density", "program": "our DFT code", "known_error": "In our tests on over 100 crystals, our DFT code's and VASP's mean charges of an element differed by 0.01 e in the median, and by about 0.3 e at most, in perchlorates, where our DFT code's match a calculation with all the electrons."}, "notes": ["Sites are numbered by element in the order of the structure's list, and are given only where an element's atoms differ by 0.05 e or more.", "A Bader charge is not an oxidation state: in a salt it's usually smaller, and in an alloy it also counts how the atoms share the space.", "Our own script averages the atoms' charges, and gives any maximum of the density on a bond between two like atoms of a non-metal or metalloid to those atoms.", "Electrons between the atoms, as in an electride, count as an atom's unless the density has a maximum there.", "The remaining notes are on the crystal's structure and ground state.", "r²SCAN can give a metal moments that are too large, or that the real one lacks, and can choose the wrong order."], "structure": {"cell": {"a": 4.143, "c": 7.948}, "sites": [["Ti", "2e", 0, 0.5, 0.5], ["Ti", "2f", 0, 0.5, 0], ["Ti", "2g", 0, 0, 0.2652], ["Ga", "2h", 0.5, 0.5, 0.2514], ["C", "1a", 0, 0, 0]], "relaxed_in": "r²SCAN", "starting_structure": "a calculated one, made by putting other elements into a structure from the Materials Project or the Crystallography Open Database and relaxing it with the learned potential PET-OMat"}, "values": {"mean_charges_e": {"Ti": 0.92, "Ga": -1.63, "C": -2.28}, "charges_of_unlike_sites_e": {"Ti1": 0.49, "Ti2": 1.35, "Ti3": 0.93}, "mean_basin_volumes_Å3": {"Ti": 12.5, "Ga": 24.0, "C": 13.3}}, "ground_state": {"method": "r²SCAN", "program": "our DFT code", "energy_above_hull_meV_per_atom": 36, "magnetic_order": "antiferromagnetic"}, "run_times": {"this_property": ["Our DFT code, r²SCAN single point with Bader charges (9 atoms, 648 k-points, spin-polarised): 34 s on 16 vCPUs (AMD EPYC)."]}}